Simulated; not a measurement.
{"formula": "Sr2NiPt4Sn3", "space_group": "P-4m2", "property": "plasma frequency and Fermi velocity", "method": {"name": "r²SCAN", "program": "The DFT code and BoltzTraP2 26.3.1", "known_error": "In our tests on 28 metals, its plasma frequencies missed the measured ones by 13% in the median and were mostly too high, most of all in the magnets Fe and FeSn, at 1.7 and 2.6 times the measured."}, "notes": ["BoltzTraP2 interpolated the bands from 4040 irreducible k-points. The sums over the Fermi surface are at 300 K, without spin–orbit coupling, averaged over magnetic domains. The plasma frequency is Drude's, unscreened. All electrons are taken to have one mean free path λ, which isn't calculated. Correlations that make electrons heavier are left out.", "These are the figures of the magnetic order that is given, and can change much with that order.", "The remaining notes are on the crystal's structure and ground state.", "r²SCAN can give a metal moments that are too large, or that the real one lacks, and can choose the wrong order."], "caution": "The crystal's structure or ground state is in some doubt; see the notes after the results.", "values": {"plasma_frequency_eV": 3.51, "rms_fermi_velocity_1e5_m_per_s": 4.61, "resistivity_times_mean_free_path_1e-16_ohm_m2": 19.7, "lowest_plasma_frequency_eV": 1.89, "highest_plasma_frequency_eV": 4.08, "resistivity_times_mean_free_path_along_best_axis_1e-16_ohm_m2": 14.7, "resistivity_times_mean_free_path_along_worst_axis_1e-16_ohm_m2": 59.2}, "structure": {"cell": {"a": 4.528, "c": 10.728}, "sites": [["Sr", "2g", 0, 0.5, 0.2435], ["Ni", "1a", 0, 0, 0], ["Pt", "1c", 0.5, 0.5, 0.5], ["Pt", "1d", 0, 0, 0.5], ["Pt", "2g", 0, 0.5, 0.8761], ["Sn", "1b", 0.5, 0.5, 0], ["Sn", "2g", 0, 0.5, 0.6307]], "relaxed_in": "r²SCAN", "starting_structure": "a calculated one from the Alexandria database"}, "ground_state": {"method": "r²SCAN", "program": "dft", "energy_above_hull_meV_per_atom": 89, "magnetic_order": "antiferromagnetic"}, "notes_on_the_results": {"notes": ["The plasma frequency is 4.08 eV in the ab plane and 1.89 along c, with a root mean square of 3.51. On their own k-mesh, these sums have 0.49 states per eV and atom at the Fermi level.", "The resistivity times λ is 14.7 × 10⁻¹⁶ Ω m² in the ab plane and 59.2 along c, with a harmonic mean of 19.7.", "The remaining notes are on the crystal's structure and ground state.", "In its magnetic order, a distortion strains the crystal by up to 0.4% and shifts atoms by up to 0.05 Å, which is averaged out in the structure that is given."]}, "run_times": {"this_property": ["r²SCAN single point with band energies, 27 runs (20 atoms, 256 k-points, spin-polarised): from 2.9 min (bands at 288 k-points) to 13 min (bands at 301 k-points) on 16 vCPUs, summing to 3.4 h.", "BoltzTraP2, band interpolation and Boltzmann transport, 5 runs (20 atoms, 24 bands): from 3 s (36 irreducible k-points) to 21 s (1,439 irreducible k-points) on 4 vCPUs, summing to 39 s.", "BoltzTraP2, band interpolation and Boltzmann transport (20 atoms, 24 bands, 4,040 irreducible k-points): 64 s on 32 vCPUs (AMD EPYC).", "Together these used 55 vCPU-hours."]}}